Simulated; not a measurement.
{"what": "the F 1s, N 1s and Si 2p XPS lines at a defect", "defect": "a dangling bond on N, backed by two Si", "passivant": "F", "place": "0.6 Å into the amorphous Si₃N₄ from interface 2, Si(001) under Si₃N₄", "stack": "Si₃N₄ on Si(001)", "series": ["XPS lines: one dangling bond's passivants (at H136, a dangling bond on N, backed by two Si) in a stack of Si₃N₄ on Si(001), by the passivant"], "model": "The clean cell has 253 atoms and is 11.5 × 11.5 Å in the plane. It repeats 19 Å of Si and 10 Å of amorphous Si₃N₄, with no vacuum. In the plane the Si has r²SCAN's lattice constant (a = 5.444 Å). The film is one small network of about 2.9 g/cm³, which stands in for the glass. 12% of its atoms are H, which its band edges and permittivity leave out. The channel's atoms with one, two and three bonds to N number 1, 6 and 2 at interface 1, and 2, 5 and 3 at interface 2. The cell has one twofold N atom and one fourfold N atom. The cell is one of 48 networks that were annealed by switching bonds under a model of springs, with 18 H atoms on chosen sorts of site. The learned potential PET-MAD relaxed the lowest, and r²SCAN chose among eight for a low energy, a clean gap, a small field in the channel and a usual density. The cell was aged until 47 anneals and pushes with PET-MAD proposed nothing that r²SCAN put 0.01 eV lower. r²SCAN then relaxed its atoms and its period. A real interface has many local structures, and this is only one.", "method": "XPS binding energies by ΔSCF in VASP 6.6.1, with plane waves to 420 eV and PAW potentials, in the screened hybrid HSE06, the meta-GGA r²SCAN and the GGA PBEsol, each self-consistent. A binding energy is the total energy with one core electron taken from one atom, less the ground state's, with the atoms held. The valence electrons relax about the hole. The hole is spherical and has no spin, and the other core electrons are frozen, so there are no multiplets, spin–orbit splittings, satellites or widths. The structures were relaxed beforehand in our DFT code's HSE06. The runs have the one k-point (¼, ¼, ¼). The electron leaves the cell, and the hole's periodic images are removed by this study's own solution of Komsa and Pasquarello's model, with the layers' calculated optical permittivities. That leaves a lone hole at its nearest interface, with the thick layer on each side going on for ever, and with any layer of under 8.5 Å between them as it is. No layer has free carriers. The defect has the lowest form that a search found near its site, from starts that were built by rule or proposed by learned potentials. It's named as it was built, and its bonds show what it became. Only a few of the added and near atoms have a hole. Most near ones were picked for a bond to an added atom or for the largest change of their potential in our DFT code, so they aren't typical. Each charge has the spin that a search for lower electronic states found in our DFT code, and keeps it with the hole. Of the charges that stayed at the defect, those given are up to three that HSE06 has lowest as the Fermi level crosses the gap of Si, with the one at its top, and the neutral one of a bare O vacancy. None under −4 was tried, and those over +4 only for some impurities and added protons. The defect's own images are removed by that model too, with static permittivities, and its cell is lined up with the clean stack at the far atoms. The PAW files are F, H, N and Si_GW. VASP's warning from BRMIX comes once, as a charged cell's run starts from neutral atoms' densities, and is harmless there. Where mixing didn't settle, a run went on by direct minimisation, and any error from FEXCP is that first try's.", "known_errors": "Against measurements, this study's HSE06 values (r²SCAN's at metals) were off on average by 0.32 eV (28.4%) in 55 shifts of atoms at interfaces or defects (with the right sign in 50 of the 51 of 0.3 eV or more), 0.33 eV (12.1%) in 16 shifts between layers (with the right sign in 16 of the 16 of 0.3 eV or more) and 0.42 eV (42% of a typical shift of 1 eV) in 38 lines counted from another element's or from a metal's Fermi level. Our marks are 25% with nine right signs in ten for each of the first two groups, and 0.5 eV for the third. By those, the first misses. Without GeO₂'s values, whose miss led us to change Ge's PAW file, the first group was 0.29 eV (26.6%) off, and the first misses. 49 more measured values have no calculated one. A measured peak's assignment to a bonding is itself often inferred, and some were measured on another shell, as Ga's and Ge's 3d. Of the shifts in the first two groups, Si's 36 were 0.20 eV (10.8%) off. As a test of the frozen core, HSE06's shifts between gas molecules were set against all-electron ΔSCF in PySCF: F 1s was, on average over 9 shifts, 0.05 eV (3%) off, mostly too large; N 1s was, on average over 5 shifts, 0.07 eV (2%) off; Si 2p was, on average over 5 shifts, 0.26 eV (12%) too large. In r²SCAN, a cell of twice the area moved six shifts in three clean stacks by up to 0.04 eV (4% of a shift of 1 eV), and a 4 × 4 mesh of k-points by up to 0.01. A shift between two layers includes this model's interface dipole. Its error can only be judged from the band offsets, which have the functional's own error too. In our DFT code's HSE06 its barrier for holes from Si into amorphous Si₃N₄, as a mean over its interfaces, is 0.43 eV (23%) under the median of 5 laboratories' measurements. Over this study's defects the size checks average 0.02, 0.03 and 0.07 eV at charges 0, ±1 and ±2 (about 9, 3 and 6% of the initial-state changes), though far-reaching forms have none. At ±3 and ±4, where few have one, the correction for the defect's images averages 0.4 eV (25%). No higher charge has one, so those are the least sure. ", "notes": ["No value is given where a run didn't converge or gave no result. That is so in HSE06 for F254 in charge 0 and N135 in charge 0.", "No value is given where the hole pulls an empty level under the filled ones, and draws electrons into it, which sudden photoemission need not do. That is so in r²SCAN and PBEsol for F254 in charge 0 and N135 in charge 0."], "conventions": "A shift is positive where the binding energy is higher, and counts from a layer's mean line in the clean stack: N 1s from that of the amorphous Si₃N₄ and Si 2p from that of the Si. A mean line is that of the layer's regular inner atoms, with their mean initial state and the mean screening of up to three of them. A shift's initial-state part is that of the core's Kohn–Sham level in the ground state, and its final-state part is the rest, which comes from how the hole is screened. Each binding energy is calculated as a difference from the same line in a gas, and put on an absolute scale by the measured F 1s at 694.23 eV in HF (as given in Huang, J. Chem. Theory Comput., 20, 7990, 2024), N 1s at 405.56 eV in NH₃ (as given in Huang, J. Chem. Theory Comput., 20, 7990, 2024) and Si 2p at 107.3 eV in SiH₄ (as given in Ozaki, arXiv:1607.05544, 2016). A shift uses no measured value. The valence edge of Si is its bulk's, at the layer's middle in the clean stack, in each functional's own bands, and a crystal's includes spin–orbit coupling. Its distance from this cell's last filled level is our DFT code's, with r²SCAN's for PBEsol. A measurement from the Fermi level is higher by that level's height over the edge. An IAO charge is an atom's charge in our DFT code's intrinsic atomic orbitals, in HSE06, without the hole. Atoms keep their numbers in the clean stack. A depth counts from the plane that divides two layers, which an interface's own atoms can lie on either side of. Both interfaces are Si(001) under Si₃N₄. Added atoms follow the last. A change is an atom's binding energy with the defect, less its own in the clean stack. Places in Å count from the defect's centre, with z across the layers.", "mean_lines_of_the_clean_stack": [{"line": "Si 2p", "layer": "Si", "inner_atoms": 81, "of_which_a_hole_counts_in_the_mean": 1, "shift_eV": "the zero", "Si 2p binding energy from the valence edge of Si, eV": {"HSE06": 99.15, "r²SCAN": 99.3, "PBEsol": 99.61}, "standard_deviation_of_their_initial_state_shifts_in_PBEsol_eV": 0.13, "slope_of_the_layer's_initial_state_shifts_along_z_in_PBEsol_eV_per_nm": 0.06, "part of the line that is screening by the other layers, in the continuum model, eV": 0.02}, {"line": "Si 2p", "layer": "amorphous Si₃N₄", "inner_atoms": 23, "of_which_a_hole_counts_in_the_mean": 3, "shift_eV": {"HSE06": 2.58, "r²SCAN": 2.67, "PBEsol": 2.37}, "Si 2p binding energy from the valence edge of Si, eV": {"HSE06": 101.73, "r²SCAN": 101.97, "PBEsol": 101.98}, "standard_deviation_of_their_initial_state_shifts_in_PBEsol_eV": 0.36, "slope_of_the_layer's_initial_state_shifts_along_z_in_PBEsol_eV_per_nm": -0.1, "part of the line that is screening by the other layers, in the continuum model, eV": -0.12}, {"line": "N 1s", "layer": "amorphous Si₃N₄", "inner_atoms": 18, "of_which_a_hole_counts_in_the_mean": 3, "shift_eV": "the zero", "N 1s binding energy from the valence edge of Si, eV": {"HSE06": 397.28, "r²SCAN": 397.53, "PBEsol": 397.8}, "standard_deviation_of_their_initial_state_shifts_in_PBEsol_eV": 0.38, "slope_of_the_layer's_initial_state_shifts_along_z_in_PBEsol_eV_per_nm": -0.1, "part of the line that is screening by the other layers, in the continuum model, eV": -0.11}], "the_same_atoms_in_the_clean_stack": [{"atom": "N135", "place": "0.5 Å into the amorphous Si₃N₄ from interface 2", "bonds_angstrom": {"H136": 1.015, "Si189": 1.684, "Si195": 1.697}, "bond_angles_degrees": [111, 115, 122], "iao_charge": -1.05, "N 1s shift, eV": {"HSE06": -0.19, "r²SCAN": -0.19, "PBEsol": -0.22}, "parts_of_PBEsol's_shift_eV": {"initial_state": -0.24, "final_state": 0.02}}, {"atom": "Si189", "place": "1.7 Å into the amorphous Si₃N₄ from interface 2", "bonds_angstrom": {"N241": 1.676, "N135": 1.684, "N236": 1.758, "N199": 1.786}, "iao_charge": 1.46, "Si 2p shift, eV": {"HSE06": 2.52, "r²SCAN": 2.61, "PBEsol": 2.29}, "parts_of_PBEsol's_shift_eV": {"initial_state": 1.04, "final_state": 1.25}}], "with_the_defect": [{"charge": "0", "net_spin_moment_mu_B": 0, "Fermi levels at which our DFT code's HSE06 has it lowest of the charges that stayed at the defect, in eV over the valence edge of Si where that layer comes nearest, in a gap of 1.13 eV": [0.0, 1.13], "place": "at interface 2", "new_bonds_angstrom": {"N135–F254": 1.43}, "atoms_with_a_hole": [{"atom": "F254", "which": "added", "place": "0.7 Å into the Si from interface 2", "bonds_angstrom": {"N135": 1.426}, "iao_charge": -0.23}, {"atom": "N135", "which": "bonded to the added F", "place": "0.7 Å into the amorphous Si₃N₄ from interface 2", "bonds_angstrom": {"F254": 1.426, "Si195": 1.714, "Si189": 1.728}, "bond_angles_degrees": [99, 118, 127], "iao_charge": -0.57}, {"atom": "Si189", "which": "2.2 Å from the defect's centre", "place": "1.7 Å into the amorphous Si₃N₄ from interface 2", "bonds_angstrom": {"N241": 1.673, "N135": 1.728, "N236": 1.744, "N199": 1.764}, "iao_charge": 1.45, "Si 2p shift, eV": {"HSE06": 2.86, "r²SCAN": 2.9, "PBEsol": 2.53}, "parts_of_PBEsol's_shift_eV": {"initial_state": 1.34, "final_state": 1.19}, "change_eV": {"HSE06": 0.34, "r²SCAN": 0.3, "PBEsol": 0.24}, "parts_of_PBEsol's_change_eV": {"initial_state": 0.31, "final_state": -0.07}}], "near_atoms_angstrom": {"N135": [0.06, -0.16, -0.69], "F254": [-0.06, 0.16, 0.69], "Si195": [0.69, -1.75, -0.54], "Si189": [-1.2, 0.35, -1.76], "N214": [0.85, 2.32, -0.12], "Si157": [-0.87, 2.62, 0.02], "N125": [-0.54, -2.76, 0.06], "N199": [-1.01, 2.1, -1.91], "Si14": [-1.62, -0.52, 2.56], "Si3": [-2.27, 1.51, 1.54], "N202": [1.16, -1.93, -2.2], "N241": [-2.75, -0.25, -1.57], "Si194": [0.84, 2.47, -1.82], "Si8": [2.26, 2.12, 0.92], "Si7": [2.53, -1.8, 0.96], "Si17": [2.33, 0.04, 2.35], "Si6": [-1.79, -2.51, 1.23], "N236": [-0.91, -0.47, -3.27], "Si26": [0.42, -0.3, 3.76]}, "PBEsol's initial-state changes of the near atoms' lines, with no hole, eV": {"N135 1s": 2.31, "Si195 2p": 0.17, "Si189 2p": 0.31, "N214 1s": -0.31, "Si157 2p": -0.03, "N125 1s": 0.14, "N199 1s": -0.03, "Si14 2p": 0.01, "Si3 2p": 0.03, "N202 1s": 0.09, "N241 1s": 0.2, "Si194 2p": -0.12, "Si8 2p": -0.08, "Si7 2p": 0.03, "Si17 2p": 0.01, "Si6 2p": 0.04, "N236 1s": 0.21, "Si26 2p": -0.02}}], "median minutes for one hole on 32 CPUs, with each functional starting from the last one's orbitals": {"PBEsol": 3.0, "r²SCAN": 4.1, "HSE06": 14.5}, "run_times": ["single points of the ground state in VASP, in PBEsol, then r²SCAN, then HSE06, 2 runs (253 atoms): 1,091 to 1,359 s each on 32 vCPUs (AMD EPYC).", "single points with a core hole in VASP, in PBEsol, then r²SCAN, then HSE06, 12 runs (253 atoms): 896 to 9,918 s each on 32 vCPUs (AMD EPYC, Intel Xeon)."]}